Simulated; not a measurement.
{"formula": "FrNbSe3", "space_group": "P6_3mc", "property": "electric field gradients and quadrupole couplings", "method": {"name": "r²SCAN+rVV10", "program": "dft", "known_error": "In our tests on 74 crystals, 83 quadrupole couplings of various elements lay typically 10% from the measured ones, and within 25% four times in five, though small ones can be far off."}, "notes": ["The gradients are for atoms at rest. Vzz is the tensor's principal value of largest size. A coupling is the size of eQVzz/h, for the isotope's tabulated quadrupole moment Q (Stone, IAEA, INDC(NDS)-0833, 2021).", "We haven't compared a gradient at Fr with measurement, so the known error doesn't cover it.", "The values leave out spin–orbit coupling.", "The remaining notes are on the crystal's structure and ground state.", "Nearly all the compounds of Fr from which the hull is built are copies of like elements' compounds, so a missing competing phase is likelier than usual."], "caution": "The crystal's structure or ground state is in some doubt; see the notes after the results.", "structure": {"cell": {"a": 7.644, "c": 6.162}, "sites": [["Fr", "2b", "1/3", "2/3", 0], ["Nb", "2a", 0, 0, 0.1982], ["Se", "6c", 0.1593, 0.8407, 0.4987]], "relaxed_in": "r²SCAN+rVV10", "starting_structure": "a guess, made by putting other elements into another crystal's structure, with its cell estimated from like compounds, by learned potentials and a fit to DFT's volumes"}, "values": {"sites": {"Fr": {"Vzz_1e21_V_per_m2": 7.11, "asymmetry": 0.0}, "Nb": {"Vzz_1e21_V_per_m2": -1.94, "asymmetry": 0.0, "Vzz_axis": "along c", "isotope": "93Nb", "quadrupole_coupling_size_MHz": 15.0, "highest_NQR_line_MHz": 2.5}, "Se": {"Vzz_1e21_V_per_m2": 14.3, "asymmetry": 0.55}}}, "ground_state": {"method": "r²SCAN+rVV10", "program": "dft", "energy_above_hull_meV_per_atom": 0, "magnetic_order": "none"}, "notes_on_the_results": {"notes": ["By Löwdin's projections, Nb's d orbitals hold 3.92 electrons, and dxy + dx²−y² − (dxz + dyz)/2 − dz² is −0.07, with z along the axis of Vzz. These counts move charge from anions to cations, so they compare only between sites with like neighbours, and to about 0.03 electron. A positive imbalance makes Vzz more positive, but uneven p orbitals, which aren't counted, often outweigh it.", "The remaining notes are on the crystal's structure and ground state.", "The crystal's relaxation moved far from the starting structure.", "The crystal's relaxation began in space group P31c with 10 atoms in the primitive cell, and ended within 0.03 Å of the higher symmetry of space group P6_3mc.", "In r²SCAN+rVV10, a gap as narrow as this crystal's is often half the real one, or less."]}, "run_times": {"this_property": ["r²SCAN+rVV10 single point with electric field gradients (10 atoms, 150 k-points): 42 s on 4 vCPUs (Intel Xeon).", "r²SCAN+rVV10 single point (10 atoms, 150 k-points): 79 s on 4 vCPUs (Intel Xeon).", "Together these used 8.1 vCPU-minutes."]}}